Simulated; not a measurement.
{"formula": "Nb5N6", "space_group": "P6_3/mcm", "property": "dilute substitutional solute", "of": {"solute": "Al"}, "method": {"name": "r²SCAN supercell, relaxed in a fixed cell and corrected for its strain", "program": "dft", "known_error": "In pure non-magnetic metals, plain r²SCAN missed 22 measured heats of solution by 0.13 eV on average and up to 0.5, 32 changes of volume by 0.6 Å³ and up to 3.8, with transition metals' the worst, and 18 bindings with a vacancy by 0.07 eV and up to 0.2, and all three heats at saturation were 0.3 to 0.7 eV too high; no compound was checked."}, "notes": ["One atom of Al took the place of one of Nb or N in a supercell of 88 atoms that repeats every 10.4 Å, and the atoms were relaxed in the fixed cell. Each of three unlike sites was calculated.", "No site between the atoms was calculated. Each relaxation kept its starting symmetry, so a lower form with less would have been missed. Zero-point motion and the entropy of vibrations are left out.", "An element's sites are numbered in the order in which the structure lists them."], "values": {"replaces": "Nb", "site": ["Nb", "4d", "1/3", "2/3", 0], "heat_of_solution_from_its_element_eV": -2.26, "chemical_potential_of_the_replaced_atom_for_that_heat_from_its_element_eV": -1.92, "heat_of_solution_at_saturation_eV": 0.25, "change_of_volume_Å3_per_solute_atom": -4.2}, "structure": {"cell": {"a": 5.21, "c": 10.405}, "sites": [["Nb", "4d", "1/3", "2/3", 0], ["Nb", "6g", 0.3244, 0, 0.25], ["N", "12k", 0.3414, 0, 0.6221]], "relaxed_in": "r²SCAN", "starting_structure": "a measured one from the Crystallography Open Database"}, "ground_state": {"method": "r²SCAN", "program": "dft", "energy_above_hull_meV_per_atom": 0, "magnetic_order": "none"}, "notes_on_the_results": {"notes": ["Its heat of solution on Nb1 is −2.26 eV, counted from fcc Al (space group Fm-3m), so dissolving it gives off heat. By these energies the host can't form from its gas at 1000 K and 1 bar, so that is in the growth that needs the least of it, with a chemical potential, counted from the element at 0 K, of −1.92 eV for Nb, in equilibrium with solid NbN (structure by analogy). It would be 0.28 eV on Nb2 and 1.28 eV on N. At saturation the heat on Nb1 is 0.25 eV, with chemical potentials, counted from the elements at 0 K, of −2.51 eV for Al and −1.92 eV for Nb, in equilibrium with solid NbN (structure by analogy) and solid AlN from the Materials Project. That heat depends on how stable solid NbN really is, for which only a predicted structure was used. The higher that is, the less dissolves.", "Relaxing moves the nearest atoms: 6 N by 0.08 Å inwards on average. By the cell's stress and the host's bulk modulus, each atom of Al would shrink the crystal by 4.2 Å³, or 38% of a mean atom's volume. For the fixed cell's strain, 0.01 eV has been taken off its energy there. No moment was put on the solute."]}, "run_times": {"this_property": ["Choice of a supercell: 2 s on 16 vCPUs (AMD EPYC).", "r²SCAN single point (22 atoms, 864 k-points): 47 s on 4 vCPUs (Intel Xeon Platinum 8488C).", "r²SCAN single point, 8 runs: from 14 s (22 atoms, 864 k-points) to 7.2 min (88 atoms, 6×6×6 k-mesh) on 16 vCPUs (AMD EPYC), summing to 25 min.", "r²SCAN relaxation in a fixed cell, 6 runs (88 atoms, 3×3×3 k-mesh): from 60 s (4 steps) to 3.5 min (16 steps) on 16 vCPUs (AMD EPYC), summing to 11 min.", "Together these used 9.4 vCPU-hours.", "Its runs, timed or not, include those on the perfect crystal, but not any shared ones behind its elements' energies and its competing phases."]}}